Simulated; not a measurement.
{"material": "amorphous Si₁₈Ge₉S₇₃", "family": "chalcogenide glasses", "design": {"Ge": 9, "As": 0, "Sb": 0, "Si": 18, "Ga": 0, "chalcogens": {"S": 100}}, "nominal_atomic_percent": {"Si": 18, "Ge": 9, "S": 73.0}, "method": "A learned potential (a NEP fitted to r²SCAN-D3) cooled 16 melts of about 400 atoms from 1400 K at 0.5 K/ps in LAMMPS. The melts were cooled under 0.1 GPa, which was then released. The densities and neighbours are the potential's, at 300 K, over the 16 that stayed amorphous. The mean coordination counts an atom's neighbours, which lie within 1.18 times the sum of the covalent radii. The neighbours are counted in the same way. The rest are means over small cells, which the potential quenched faster. r²SCAN-D3 in the DFT code relaxed the atoms without spin, in a cell whose volume the potential had set, and HSE06 was run on the result. A gap lies between a cell's highest filled and lowest empty levels at Γ. The gap without tail states leaves about four orbitals per hundred atoms out of each band. The formation energy is from the elements' crystals, with no correction. The quench is many orders of magnitude faster than any real melt's, and the glass has no hydrogen or pores, so a deposited film may be denser or lighter. This composition may crystallise or unmix when it is really melted. In tests r²SCAN-D3 lowered the potential's resting cells by 20 to 75 meV/atom, so the potential's structures are approximate.", "check_against_measurements": {"summary": "This method's density was compared with 44 bulk chalcogenide glasses. It was 5% low on average and 12% low at worst, and a change between any two was off by 4.4% (root mean square). Between like glasses of one series it did no better than keeping the volume of an atom constant. The error follows the composition, for a reason that is unchecked. Ge–As–Se glasses with at most 25% Ge and at least 60% Se were 6 to 10% too light and GeS₂ 12%, while selenides with 33 to 40% Ge were within 2%, glasses with Ga within about 3%, and tellurides 0 to 5% too light. The number density is the same quantity over the known mean mass, so it has the same errors. No deposited film was compared, and nor was any gap, formation energy or coordination number.", "properties": {"density": {"bar": "met", "least_change_taken_as_resolved": "13%"}, "number density": {"bar": "met", "least_change_taken_as_resolved": "13%"}}}, "density_g_per_cm3": {"mean": 1.841, "standard_error": 0.006}, "atoms_per_nm3": {"mean": 31.675, "standard_error": 0.103}, "mean_coordination": {"mean": 2.554, "standard_error": 0.003}, "formation_energy_ev_per_atom": {"mean": -0.421, "standard_error": 0.004}, "r2scan_gap_ev": {"mean": 2.251, "standard_error": 0.111}, "r2scan_gap_without_tail_states_ev": {"mean": 2.796, "standard_error": 0.045}, "hse06_gap_ev": {"mean": 3.013, "standard_error": 0.096}, "hse06_gap_without_tail_states_ev": {"mean": 3.583, "standard_error": 0.045}, "each_glass_density_g_per_cm3": [1.795, 1.83, 1.815, 1.855, 1.872, 1.837, 1.855, 1.855, 1.891, 1.861, 1.828, 1.815, 1.843, 1.839, 1.838, 1.823], "neighbours": {"Ge": {"Ge": {"number": 0.007, "distance_angstrom": 2.805}, "Si": {"number": 0.043, "distance_angstrom": 2.694}, "S": {"number": 4.002, "distance_angstrom": 2.238}}, "Si": {"Ge": {"number": 0.022, "distance_angstrom": 2.694}, "Si": {"number": 0.045, "distance_angstrom": 2.585}, "S": {"number": 4.0, "distance_angstrom": 2.135}}, "S": {"Ge": {"number": 0.493, "distance_angstrom": 2.238}, "Si": {"number": 0.986, "distance_angstrom": 2.135}, "S": {"number": 0.517, "distance_angstrom": 2.062}}}, "small_cells": {"asked": 6, "relaxed": 6, "with_hse06": 6, "whose_relaxation_ended_early": 0, "with_crystalline_order": 0}, "run_times": ["a learned potential's quench at 0.5 K/ps in LAMMPS, 4 melts to a run, 4 runs (400 atoms): 3,955 to 4,155 s each on 4 vCPUs (AMD EPYC, Intel Xeon).", "a learned potential's quench of 6 small cells in LAMMPS (78 atoms): 178 s on 4 vCPUs (AMD EPYC).", "r²SCAN-D3 relaxation, 6 runs (78 to 81 atoms): 61 to 177 s each on 16 vCPUs (AMD EPYC, Intel Xeon).", "r²SCAN-D3 single point, 6 runs (78 to 81 atoms): 6 to 22 s each on 16 vCPUs (AMD EPYC, Intel Xeon).", "HSE06 single point, 6 runs (78 to 81 atoms): 16 to 34 s each on 16 vCPUs (AMD EPYC, Intel Xeon)."]}